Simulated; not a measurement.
{"formula": "La5Ga3", "space_group": "P4/ncc", "property": "plasma frequency and Fermi velocity", "method": {"name": "r²SCAN", "program": "The DFT code and BoltzTraP2 26.3.1", "known_error": "In our tests on 28 metals, its plasma frequencies missed the measured ones by 13% in the median and were mostly too high, most of all in the magnets Fe and FeSn, at 1.7 and 2.6 times the measured."}, "notes": ["BoltzTraP2 interpolated the bands from 168 irreducible k-points. The sums over the Fermi surface are at 300 K, without spin–orbit coupling. The plasma frequency is Drude's, unscreened. All electrons are taken to have one mean free path λ, which isn't calculated. Correlations that make electrons heavier are left out.", "These are the figures of the magnetic order that is given, and can change much with that order."], "caution": "The crystal's structure or ground state is in some doubt; see the notes after the results.", "structure": {"origin_choice": 2, "cell": {"a": 8.071, "c": 14.77}, "sites": [["La", "4c", 0.25, 0.25, 0.2132], ["La", "16g", 0.0631, 0.5884, 0.103], ["Ga", "4c", 0.25, 0.25, 0.0028], ["Ga", "8f", 0.1338, 0.8662, 0.25]], "relaxed_in": "r²SCAN", "starting_structure": "a measured one from the Crystallography Open Database"}, "values": {"plasma_frequency_eV": 1.45, "rms_fermi_velocity_1e5_m_per_s": 1.76, "resistivity_times_mean_free_path_1e-16_ohm_m2": 45.5, "lowest_plasma_frequency_eV": 1.38, "highest_plasma_frequency_eV": 1.48, "resistivity_times_mean_free_path_along_best_axis_1e-16_ohm_m2": 44.2, "resistivity_times_mean_free_path_along_worst_axis_1e-16_ohm_m2": 48.4, "spin_polarisation_of_current_percent": 5}, "ground_state": {"method": "r²SCAN", "program": "dft", "energy_above_hull_meV_per_atom": 0, "magnetic_order": "ferromagnetic", "kind_of_order_is_decided_in_this_method": false}, "notes_on_the_results": {"notes": ["The plasma frequency is 1.48 eV in the ab plane and 1.38 along c, with a root mean square of 1.45.", "The resistivity times λ is 44.2 × 10⁻¹⁶ Ω m² in the ab plane and 48.4 along c, with a harmonic mean of 45.5.", "The mean plasma frequency is 1.05 eV for the majority spin and 1.00 eV for the minority spin, which add in squares. In these sums the two spins have 0.32 and 0.46 states per eV and atom, with root-mean-square velocities of 2.00 and 1.58 × 10⁵ m/s. With one relaxation time, the current's spin polarisation is 5%, in favour of the majority spin.", "The remaining notes are on the crystal's structure and ground state.", "Learned potentials relaxed some other structures of this formula and put them higher, and DFT didn't calculate them, so one may still be lower.", "The magnetic order is undecided, since a rougher run with opposed spins, which are slight within the atomic spheres, ended near or below parallel spins and wasn't followed up. DFT often gives a metal weak moments that the real one lacks, so this one's may not be real."]}, "run_times": {"this_property": ["r²SCAN single point with band energies, 7 runs (32 atoms, 100 k-points, spin-polarised): from 2.1 min (bands at 16 k-points) to 7.7 min (bands at 320 k-points) on 16 vCPUs (AMD EPYC), summing to 33 min.", "BoltzTraP2, band interpolation and Boltzmann transport, 4 runs (32 atoms, 40 bands): from 3 s (16 irreducible k-points) to 4 s (168 irreducible k-points) on 4 vCPUs, summing to 14 s.", "Together these used 8.9 vCPU-hours."]}}